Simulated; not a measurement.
{"formula": "MnI2", "space_group": "P-3m1", "property": "one free layer's structure and bands, and the energy to peel it off the crystal", "method": {"name": "r²SCAN+U+rVV10 (U = 1.7 eV on Mn), with HSE06 for the gap that is marked so", "program": "dft", "known_error": "Layers with moments or a Hubbard U are all but untested against measurement, and in our tests of r²SCAN+rVV10 on others its exfoliation energies lay within the wide scatter of measurements for three crystals and 35% under the one measurement for a fourth, the gaps of 11 monolayers were on average a fifth narrower than tunnelling spectra give on a substrate (which itself narrows them), and the ionisation energies of three dichalcogenides were within 0.15 eV of the usual values on a substrate, so that with the narrow gaps their affinities came out 0.4 to 0.6 eV too large, while wide-gap BN's ionisation energy was 1.5 eV too small. Those tests were all without HSE06."}, "notes": ["The layer's gap and levels depend on the Hubbard U, and on the program: in our tests on three such layers, two programs' gaps differed by 0.03 to 0.5 eV.", "The layer's other figures leave out spin–orbit coupling.", "The free layer keeps the order of spins that it has within the crystal, though the crystal as a whole is antiferromagnetic, and no other was tried.", "The shortest contact between the crystal's layers is I–I.", "The layer was relaxed with about 14 Å of vacuum between its images, keeping its symmetry, and wasn't tested for distortions or unstable vibrations. Its cell is converged to about 0.3% by its stress, with any steps made between relaxations in fixed cells.", "The space group and the ground state are the bulk crystal's, as are the sizes of the errors in the later notes, though their warnings about the method hold for the layer too.", "The remaining notes are on the crystal's structure and ground state.", "In our tests on five chlorides and bromides, the gap in r²SCAN with a U was up to 1.5 eV too narrow.", "With spin–orbit coupling a gap in r²SCAN+U+rVV10 is usually too narrow, so it needn't be nearer the real one than the gap without.", "r²SCAN+U+rVV10 can choose the wrong magnetic order, or give one to a crystal that really has none."], "caution": "Some of these results are doubtful; see the notes after them.", "structure": {"free_layer": {"layer_group_in_its_standard_setting": "p-3m1", "cell": {"a": 4.144, "b": 4.144, "gamma": 120.0}, "columns": ["element", "x", "y", "height_Å", "moment_within_its_sphere_μB"], "atoms": [["Mn", 0.0, 0.0, 0.0, 4.63], ["I", 0.3333, 0.6667, -1.671, 0.06], ["I", 0.6667, 0.3333, 1.671, 0.06]], "relaxed_in": "r²SCAN+U+rVV10 (U = 1.7 eV on Mn)"}, "bulk_crystal": {"cell": {"a": 4.144, "c": 6.843}, "sites": [["Mn", "1a", 0, 0, 0], ["I", "2d", "1/3", "2/3", 0.2438]], "relaxed_in": "r²SCAN+U+rVV10 (U = 1.7 eV on Mn)", "starting_structure": "a calculated one from the Materials Project"}}, "values": {"exfoliation_energy_meV_per_Å2": 13.0, "exfoliation_energy_meV_per_atom": 64, "layer_band_gap_eV": 2.84, "layer_gap_is_direct": false, "layer_least_direct_gap_within_one_spin_eV": 3.57, "layer_valence_top_at": "Γ", "layer_conduction_bottom_at": "M", "layer_band_gap_hse06_eV": 3.28, "layer_band_gap_with_spin_orbit_eV": 2.52, "layer_ionisation_energy_eV": 6.16, "layer_electron_affinity_eV": 3.32, "layer_magnetic_order": "ferromagnetic", "layer_net_moment_μB_per_formula_unit": 5.0, "layer_thickness_between_outermost_nuclei_Å": 3.34, "layer_strain_when_freed_percent": 0.0, "layer_spacing_in_the_crystal_Å": 6.84, "shortest_contact_between_layers_Å": 4.25}, "ground_state": {"method": "r²SCAN+U+rVV10", "program": "dft", "energy_above_hull_meV_per_atom": 0, "magnetic_order": "antiferromagnetic"}, "notes_on_the_results": {"notes": ["The edges of the layer's gap belong to opposite spins.", "Where the edges lie is less sure than the gap, since other valleys may come close.", "In HSE06, by the DFT code, at the same positions and without spin–orbit coupling, the layer's gap is 3.28 eV. The crystal's gap in HSE06 is 3.27 eV.", "In the DFT code's r²SCAN+U+rVV10, the layer's gap is 2.52 eV with spin–orbit coupling and 2.84 eV without. The run with the coupling was started with the spins along the layer's normal."]}, "run_times": {"this_property": ["r²SCAN+U+rVV10 single point, 6 runs (spin-polarised): from 7 s (3 atoms, 36 k-points, cell with vacuum) to 38 s (6 atoms, 72 k-points) on 4 vCPUs (AMD EPYC), summing to 94 s.", "r²SCAN+U+rVV10 relaxation in a fixed cell (3 atoms, 36 k-points, spin-polarised, cell with vacuum, 3 steps): 9 s on 4 vCPUs (AMD EPYC).", "r²SCAN+U+rVV10 single point with band energies, 5 runs (3 atoms, 36 k-points, spin-polarised, cell with vacuum): from 10 s (bands at 16 k-points) to 20 s (bands at 39 k-points) on 4 vCPUs (AMD EPYC), summing to 80 s.", "HSE06 single point with band energies, 2 runs (spin-polarised): 24 s (3 atoms, 36 k-points, bands at 3 k-points, cell with vacuum) and 35 s (6 atoms, 50 k-points, bands at 2 k-points) on 16 vCPUs (AMD EPYC).", "PBEsol+U single point, 2 runs (spin-polarised): 6 s (3 atoms, 16 k-points, cell with vacuum) and 9 s (6 atoms, 36 k-points) on 4 vCPUs (AMD EPYC).", "HSE06 single point, 2 runs (spin-polarised): 33 s (6 atoms, 50 k-points) and 38 s (3 atoms, 36 k-points, cell with vacuum) on 16 vCPUs.", "r²SCAN+U+rVV10+SOC single point with band energies (3 atoms, 36 k-points, bands at 16 k-points, cell with vacuum): 55 s on 4 vCPUs (AMD EPYC).", "r²SCAN+U+rVV10+SOC single point with band energies (3 atoms, 36 k-points, with a search for the band edges over many further k-points, cell with vacuum): 36 s on 16 vCPUs (AMD EPYC).", "Together these used 61 vCPU-minutes."]}}